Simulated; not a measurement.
{"reaction": "MoCl4(NMe2) → MoCl3(NMe2) + Cl", "what": "Loss of Cl from tetrachloro(dimethylamido)molybdenum as a radical, in the gas", "ligands": {"NMe2": "dimethylamido"}, "about": "Each species is calculated as one uncharged molecule in vacuum, in its lowest form found, whatever its form in a real solid, liquid or vapour. Molecules are chosen to fill series, and some have never been made.", "series": ["Loss of Cl from MoCl4Z as a radical, in the gas", "Loss of Cl from MoClₙ(NMe2)₅₋ₙ as a radical, in the gas"], "method": {"program": "The DFT code, in Gaussian basis sets, with all electrons and scalar relativity (X2C).", "structures": "Shapes, conformers and spins were searched with the learned potential OrbMol-v2. The lowest few of each spin were then relaxed in PBE0-D3(BJ), which also gave the harmonic vibrations. That used x2c-TZVPPall on C and H, and the energies' basis on other atoms.", "energies": "Single points on those structures, each with a search for lower electronic states, in x2c-TZVPPall (quadruple zeta from K on) with added diffuse functions, and with no counterpoise correction. Open shells are unrestricted, and so is a singlet where that lowers it. Each species has the spin that is lowest in ωB97M-V, which is the main method. ωB97M(2) is a double hybrid. Its second-order term can fail badly for a partly filled d shell, above all in the first row.", "CCSD(T)": "On restricted Hartree–Fock orbitals, in x2c-TZVPPall, plus MP2's change on going to x2c-QZVPPall with added diffuse functions. Hf to Hg instead have cc-pwCVTZ-PP and cc-pwCVQZ-PP, with core potentials. The valence is correlated, with any shells just under it, and the rest is frozen. It isn't extrapolated to a complete basis.", "thermal_terms": "An ideal gas at 1 bar, of rigid rotors with PBE0-D3(BJ)'s unscaled harmonic vibrations. The entropy of modes under about 100 cm⁻¹ is damped by Grimme's formula. Only one conformer counts, so entropies and free energies of floppy molecules are rough. All the methods share these terms, and the spin–orbit shift.", "charges_and_bond_orders": "Intrinsic charges and spin populations come from the DFT code's own form of intrinsic atomic orbitals, and bond orders are Wiberg–Mayer indices in similar orbitals.", "spin_orbit_coupling": "Its shift is that of self-consistent two-component PBE0, in a triple-zeta basis with spin–orbit core potentials on heavy atoms. A light degenerate radical has its first-order lowering instead, and a free F, Cl or Br atom has its hydride's shift plus that lowering (an atom's from the DFT code's built-in PBE atom)."}, "check_against_measurements": "On 30 measured transition metals' bond enthalpies (nearly all to F, Cl or methyl, and none of them to Zr or Hf), ωB97M-V is off by a mean of 18 kJ/mol (4.8%), and passes the marks that were set beforehand. Its changes between like molecules are 23% off, and 47 of the 49 clear ones have the right sign. The other methods' mean errors are PBE0-D3(BJ) 3.7%, r²SCAN-D4 6.2%, ωB97M(2) 5.3%, CCSD(T) 3.8% on 25. CCSD(T)'s leaves out 1 case with a free Cu atom or opposed spins, withheld by a rule made after this check showed that such values can be far off.", "check_of_the_search": "Of 139 random reactions that were searched again, with 2.5 times the effort and other random starts, 0 of 263 species and 2 of 32 saddles came out over 4 kJ/mol lower. The largest fall in a barrier was 41 kJ/mol (13%). The reaction enthalpies moved by a mean of 0.1 kJ/mol (0.04%). That leaves out 1 whose repeat hadn't ended.", "products_less_reactants": {"enthalpy_at_298_K_kJ_per_mol": {"ωB97M-V": 212.3, "PBE0-D3(BJ)": 227.9, "r²SCAN-D4": 252.3, "ωB97M(2)": 234.9, "CCSD(T)": 225.5}, "agreement": "The 5 values agree on its sign. They span 40 kJ/mol, or 19% of ωB97M-V's.", "its_parts_kJ_per_mol": {"ωB97M-V electronic energy": 218.3, "spin–orbit shift": -3.2, "PBE0-D3(BJ) zero-point energy": -4.7, "heating to 298 K": 1.9}, "PBE0-D3(BJ)_entropy_at_298_K_J_per_mol_K": 133, "ωB97M-V_Gibbs_energy_at_1_bar_kJ_per_mol": {"298 K": 173, "500 K": 146, "700 K": 119}, "D3(BJ)_dispersion's_part_of_PBE0's_value_kJ_per_mol": 13.6}, "the_broken_bond_in_PBE0-D3(BJ)": {"ligand": "Cl", "distances_Å": {"Mo–Cl": 2.306}, "bond_order": 0.83, "relaxed_force_constant_N_per_m": 127, "ligand's_intrinsic_charge_e": -0.36, "ligand's_Bader_charge_e": -0.52, "electronic_energy_to_part_the_unrelaxed_fragments_kJ_per_mol": 298, "their_relaxation_afterwards_kJ_per_mol": {"the rest": -64, "the ligand": 0}}, "ceilings_on_the_rate": {"method": "A rough ceiling, as no path was searched: the equilibrium constant, times the rate at which the two products would rejoin if every collision of hard spheres 5 Å across did so, and at most kT/h. A barrier to rejoining, a change of spin or the need to line up makes the real rate lower, perhaps by powers of ten. It's the forward rate alone, in the high-pressure limit, so a small molecule at a reactor's pressure can be far slower, and a surface far faster. The rates aren't checked against measurements, and an error of 10 kJ/mol changes one 8-fold at 300 °C. The methods share their entropies, whose error can be tenfold too, and isn't in the spread.", "200 °C": {"log10_of_the_rate_per_s": {"ωB97M-V": -6.6, "PBE0-D3(BJ)": -8.4, "r²SCAN-D4": -11.1, "ωB97M(2)": -9.1, "CCSD(T)": -8.1}, "spread_across_methods_in_powers_of_ten": 4.4, "in_ωB97M-V": {"set_by": "the products' parting", "ΔH_kJ_per_mol": 212, "log10_of_the_prefactor_of_exp(−ΔH/RT)_per_s": 16.8}}, "300 °C": {"log10_of_the_rate_per_s": {"ωB97M-V": -2.6, "PBE0-D3(BJ)": -4.0, "r²SCAN-D4": -6.2, "ωB97M(2)": -4.6, "CCSD(T)": -3.8}, "spread_across_methods_in_powers_of_ten": 3.6, "in_ωB97M-V": {"set_by": "the products' parting", "ΔH_kJ_per_mol": 212, "log10_of_the_prefactor_of_exp(−ΔH/RT)_per_s": 16.7}}, "400 °C": {"log10_of_the_rate_per_s": {"ωB97M-V": 0.3, "PBE0-D3(BJ)": -0.9, "r²SCAN-D4": -2.8, "ωB97M(2)": -1.5, "CCSD(T)": -0.8}, "spread_across_methods_in_powers_of_ten": 3.1, "in_ωB97M-V": {"set_by": "the products' parting", "ΔH_kJ_per_mol": 212, "log10_of_the_prefactor_of_exp(−ΔH/RT)_per_s": 16.7}}}, "species": [{"species": "MoCl4(NMe2)", "name": "tetrachloro(dimethylamido)molybdenum", "formula": "C2H6Cl4MoN", "spin": "doublet", "⟨S²⟩_in_ωB97M-V": 0.771, "starts_relaxed": {"by the learned potential": 24, "by DFT, until clearly higher": 2}, "in_PBE0-D3(BJ)": {"bonds_to_the_centre": [{"ligand": "Cl", "count": 4, "distances_Å": {"Mo–Cl": 2.306}, "bond_order": 0.83, "relaxed_force_constant_N_per_m": 127, "ligand's_intrinsic_charge_e": -0.36}, {"ligand": "NMe2", "count": 1, "distances_Å": {"Mo–N": 1.85}, "bond_order": 1.34, "relaxed_force_constant_N_per_m": 455, "ligand's_intrinsic_charge_e": 0.16}], "angles_degrees": {"Cl–Mo–Cl": [88, 89, 159, 163], "Cl–Mo–N": [99, 101]}, "centre's_charge_e": {"intrinsic": 1.27, "Bader": 2.13}, "centre's_intrinsic_spin_population": 0.96, "dipole_moment_D": 4.95, "highest_filled_level_eV": -7.13, "orbital_gap_eV": 2.57, "zero_point_energy_kJ_per_mol": 229.2, "entropy_at_298_K_J_per_mol_K": 479, "strongest_harmonic_infrared_bands_[cm⁻¹,km/mol]": [[371, 90], [389, 181], [407, 138], [994, 51], [3036, 34]], "atoms_Å": "Mo 0.000 0.000 0.000; Cl -0.758 -2.150 0.349; Cl 1.446 -0.850 -1.573; Cl 1.269 1.925 0.060; Cl -0.818 0.574 2.071; C -2.768 0.336 -0.818; N -1.370 0.604 -1.087; C -1.141 1.389 -2.283; H -3.190 -0.247 -1.642; H -3.307 1.285 -0.744; H -2.884 -0.216 0.108; H -1.615 2.368 -2.168; H -1.589 0.877 -3.140; H -0.079 1.523 -2.459"}}, {"species": "MoCl3(NMe2)", "name": "trichloro(dimethylamido)molybdenum", "formula": "C2H6Cl3MoN", "spin": "triplet", "⟨S²⟩_in_ωB97M-V": 2.013, "spins_tried": ["singlet", "triplet"], "electronic_energies_of_other_low_spins_over_this_one_kJ_per_mol": {"broken-symmetry singlet (a mixture of spins, with ⟨S²⟩ = 0.86 in ωB97M-V)": {"ωB97M-V": 24.9, "PBE0-D3(BJ)": 27.5, "r²SCAN-D4": 31.3, "ωB97M(2)": 23.1}}, "starts_relaxed": {"by the learned potential": 34, "by DFT, until clearly higher": 3}, "in_PBE0-D3(BJ)": {"bonds_to_the_centre": [{"ligand": "Cl", "count": 3, "distances_Å": {"Mo–Cl": 2.272}, "bond_order": 0.86, "relaxed_force_constant_N_per_m": 236, "ligand's_intrinsic_charge_e": -0.39}, {"ligand": "NMe2", "count": 1, "distances_Å": {"Mo–N": 1.87}, "bond_order": 1.19, "relaxed_force_constant_N_per_m": 418, "ligand's_intrinsic_charge_e": -0.04}], "angles_degrees": {"Cl–Mo–Cl": [103, 123], "Cl–Mo–N": [103, 111]}, "centre's_charge_e": {"intrinsic": 1.17, "Bader": 1.87}, "centre's_intrinsic_spin_population": 1.8, "dipole_moment_D": 5.11, "highest_filled_level_eV": -6.22, "orbital_gap_eV": 3.58, "zero_point_energy_kJ_per_mol": 224.5, "entropy_at_298_K_J_per_mol_K": 446, "strongest_harmonic_infrared_bands_[cm⁻¹,km/mol]": [[407, 62], [426, 114], [977, 95], [3020, 52], [3077, 60]], "atoms_Å": "Mo 0.000 0.000 0.000; Cl -0.752 0.454 -2.095; Cl -0.104 2.025 1.017; Cl 2.130 -0.668 0.422; C -1.355 -2.390 0.477; N -1.236 -1.029 0.955; C -2.082 -0.692 2.076; H -0.682 -2.561 -0.372; H -2.375 -2.595 0.135; H -1.085 -3.104 1.261; H -1.923 0.343 2.367; H -1.854 -1.341 2.928; H -3.134 -0.831 1.810"}}, {"species": "Cl", "name": "chlorine atom", "formula": "Cl", "smiles": "[Cl]", "spin": "doublet", "⟨S²⟩_in_ωB97M-V": 0.752}], "run_times": ["search over shapes, conformers and spins, with the learned potential OrbMol-v2, 2 runs (13 to 14 atoms): 47 to 57 s each on 4 vCPUs (AMD EPYC, Intel Xeon).", "PBE0-D3(BJ) relaxations and vibrations, in the DFT code, 2 runs (13 to 14 atoms): 543 to 696 s each on 8 vCPUs (AMD EPYC).", "single points in four functionals, with PBE0's charges and bond orders, in the DFT code, 3 runs (13 to 14 atoms): 166 to 315 s each on 8 vCPUs (AMD EPYC).", "PBE0-D3(BJ) relaxations and vibrations, in the DFT code (1 atoms): 5 s on 4 vCPUs (Intel Xeon).", "single points in four functionals, with PBE0's charges and bond orders, in the DFT code (1 atoms): 7 s on 4 vCPUs (Intel Xeon).", "PBE0 single points without and with spin–orbit coupling, in the DFT code (14 atoms): 124 s on 8 vCPUs (AMD EPYC).", "CCSD(T) in a triple-zeta basis, and MP2 in a quadruple-zeta one, in the DFT code, in which at least one calculation stopped for want of memory, 2 runs (13 to 14 atoms): 300 to 471 s each on 16 vCPUs (AMD EPYC).", "CCSD(T) in a triple-zeta basis, and MP2 in a quadruple-zeta one, in the DFT code, 2 runs (13 to 14 atoms): 707 to 2,251 s each on 32 vCPUs (AMD EPYC).", "PBE0 single points without and with spin–orbit coupling, in the DFT code, 2 runs (2 to 13 atoms): 3 to 119 s each on 4 vCPUs (AMD EPYC).", "CCSD(T) in a triple-zeta basis, and MP2 in a quadruple-zeta one, in the DFT code (1 atoms): 4 s on 4 vCPUs (AMD EPYC).", "PBE0-D3(BJ) single points of the two unrelaxed fragments, in the DFT code (13 atoms): 20 s on 4 vCPUs (AMD EPYC)."]}